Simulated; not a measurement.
{"formula": "SrZrPd6", "space_group": "P4/mmm", "property": "electric field gradients and quadrupole couplings", "method": {"name": "r²SCAN", "program": "our DFT code", "known_error": "In our tests on 74 crystals, 83 quadrupole couplings of various elements lay typically 10% from the measured ones, and within 25% four times in five, though small ones can be far off."}, "notes": ["The gradients are for atoms at rest. Vzz is the tensor's principal value of largest size. A coupling is the size of eQVzz/h, for the isotope's tabulated quadrupole moment Q (Stone, IAEA, INDC(NDS)-0833, 2021). A site's number counts its element's sites in the structure's order."], "caution": "Some of these results are doubtful; see the notes after them.", "structure": {"cell": {"a": 4.1, "c": 8.222}, "sites": [["Sr", "1a", 0, 0, 0], ["Zr", "1b", 0, 0, 0.5], ["Pd", "1c", 0.5, 0.5, 0], ["Pd", "1d", 0.5, 0.5, 0.5], ["Pd", "4i", 0, 0.5, 0.2709]], "relaxed_in": "r²SCAN", "starting_structure": "a guess, made by putting other elements into a known structure and scaling its cell"}, "values": {"sites": {"Sr": {"Vzz_1e21_V_per_m2": -0.38, "asymmetry": 0.0, "isotope": "87Sr", "quadrupole_coupling_size_MHz": 2.8, "highest_NQR_line_MHz": 0.467}, "Zr": {"Vzz_1e21_V_per_m2": -0.31, "asymmetry": 0.0, "isotope": "91Zr", "quadrupole_coupling_size_MHz": 1.33, "highest_NQR_line_MHz": 0.399}, "Pd1": {"Vzz_1e21_V_per_m2": -11.3, "asymmetry": 0.0, "Vzz_axis": "along c", "isotope": "105Pd", "quadrupole_coupling_size_MHz": 181, "highest_NQR_line_MHz": 54.3}, "Pd2": {"Vzz_1e21_V_per_m2": -8.42, "asymmetry": 0.0, "Vzz_axis": "along c", "isotope": "105Pd", "quadrupole_coupling_size_MHz": 134, "highest_NQR_line_MHz": 40.3}, "Pd3": {"Vzz_1e21_V_per_m2": -11.1, "asymmetry": 0.1, "Vzz_axis": "at right angles to c", "isotope": "105Pd", "quadrupole_coupling_size_MHz": 177, "highest_NQR_line_MHz": 52.9}}}, "ground_state": {"method": "r²SCAN", "program": "our DFT code", "energy_above_hull_meV_per_atom": 55, "magnetic_order": "none"}, "notes_on_the_results": {"notes": ["By Löwdin's projections, Pd1's d orbitals hold 9.46 electrons, and dxy + dx²−y² − (dxz + dyz)/2 − dz² is +0.01, with z along the axis of Vzz; Pd2's d orbitals hold 9.33 electrons, and dxy + dx²−y² − (dxz + dyz)/2 − dz² is −0.05, with z along the axis of Vzz; Pd3's d orbitals hold 9.36 electrons, and dxy + dx²−y² − (dxz + dyz)/2 − dz² is −0.03, with z along the axis of Vzz. These counts move charge from anions to cations, so they compare only between sites with like neighbours, and to about 0.03 electron. A positive imbalance makes Vzz more positive, but uneven p orbitals, which aren't counted, often outweigh it.", "The gradient at Pd1, Pd2 and Pd3 is what is left of large parts that cancel. In our repeats of gradients over 0.3 × 10²¹ V/m² that passed our other checks, our DFT code's and VASP's sizes differed by over a quarter at 3 of 36 sites of Pd and 12 of 55 of Pt.", "At Sr and Zr, a coarser mesh of k-points may change the gradient by up to a quarter, or by 0.04 × 10²¹ V/m² where it is small."]}, "run_times": {"this_property": ["Our DFT code, r²SCAN single point with electric field gradients (8 atoms, 2,744 k-points): 16 s on 16 vCPUs (Intel Xeon).", "Our DFT code, r²SCAN single point with electric field gradients (8 atoms, 1,352 k-points): 24 s on 4 vCPUs (AMD EPYC).", "Our DFT code, r²SCAN single point (8 atoms, 648 k-points): 19 s on 4 vCPUs (AMD EPYC).", "Together these used 7.1 vCPU-minutes."]}}